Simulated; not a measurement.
{"formula": "Sn2P2Se6", "space_group": "Pc", "property": "band gap under pressure", "method": {"name": "r²SCAN+rVV10, from cells of slightly less and more volume with the shape and atoms relaxed, at 0 K", "program": "dft", "known_error": "In our tests of r²SCAN on nine mostly stiff crystals without moments, the gap's dE/d ln V was on average 1.0 eV from the measured one and its dE/dP 7 meV per GPa, though a soft crystal's error per GPa can be many times that."}, "notes": ["The slopes leave out spin–orbit coupling, which can change them.", "The remaining notes are on the crystal's structure and ground state.", "The gap in r²SCAN+rVV10 is typically 20 to 30% too narrow, by our tests."], "structure": {"cell": {"a": 6.867, "b": 7.735, "c": 11.946, "beta": 124.34}, "sites": [["Sn", "2a", 0, 0.119, 0], ["Sn", "2a", 0.4584, 0.3644, 0.5079], ["P", "2a", 0.0752, 0.3597, 0.6459], ["P", "2a", 0.3231, 0.1463, 0.7748], ["Se", "2a", 0.094, 0.0602, 0.2617], ["Se", "2a", 0.3137, 0.4429, 0.1558], ["Se", "2a", 0.481, 0.0552, 0.6674], ["Se", "2a", 0.5696, 0.2519, 0.9772], ["Se", "2a", 0.8276, 0.2421, 0.4472], ["Se", "2a", 0.9042, 0.4529, 0.7437]], "relaxed_in": "r²SCAN+rVV10", "starting_structure": "a calculated one from the Materials Project"}, "values": {"gap_slope_with_pressure_meV_per_GPa": -154, "gap_slope_with_log_volume_eV": 3.22, "least_direct_gap_slope_with_log_volume_eV": 2.87, "hydrostatic_bulk_modulus_GPa": 20.9}, "ground_state": {"method": "r²SCAN+rVV10", "program": "dft", "energy_above_hull_meV_per_atom": 10, "band_gap_eV": 1.63, "band_gap_with_spin_orbit_eV": 1.57, "magnetic_order": "none"}, "notes_on_the_results": {"notes": ["With 2% less and more volume (steps of 0.02 in ln V), and the shape and atoms relaxed, the pressure changes by +0.45 and −0.39 GPa, which is a bulk modulus of 20.9 GPa. Each 1% of volume changes a by 0.23%, b by 0.25% and c by 0.51%, and the angles too.", "The r²SCAN+rVV10 gap changes by −66 meV when squeezed and by +63 meV when stretched, so dE/d ln V is 3.22 eV and dE/dP is −154.3 meV per GPa.", "The least direct gap changes by −58 meV when squeezed and by +57 meV when stretched, so its dE/d ln V is 2.87 eV and its dE/dP is −137.5 meV per GPa."]}, "run_times": {"this_property": ["r²SCAN+rVV10 relaxation in a fixed cell, 9 runs (20 atoms, 72 k-points): from 41 s (3 steps) to 2.0 min (7 steps) on 16 vCPUs (AMD EPYC), summing to 11 min.", "r²SCAN+rVV10 single point with band energies, 3 runs (20 atoms, 24 k-points, bands at 42 k-points): 24 to 27 s each on 16 vCPUs (AMD EPYC), summing to 77 s.", "Together these used 3.2 vCPU-hours."]}}